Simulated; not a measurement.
{"formula": "Sr3CaSe4", "space_group": "Cmmm", "property": "electronic permittivity and Born charges", "method": {"name": "HSE06 perturbation theory, with the ions held, on the structure from r²SCAN+rVV10", "program": "dft", "known_error": "In our tests of HSE06 on 19 crystals without moments, the electronic permittivity was typically 2% from the measured one, and at worst 35% too low."}, "notes": ["The indices and the reflectance, at normal incidence, hold well below the gap and above the vibrations, and the polarisability is by Clausius and Mossotti's relation. A single permittivity is a mean over directions, and the single index and the reflectance follow from the mean electronic permittivity. The principal indices are listed lowest first, and the birefringence is their spread.", "Tensors have x along a and y in the plane of a and b, and a Born tensor is that of the atom at its site's listed position, with a row for each direction of the field. An element's sites are numbered in the structure's order.", "The structure's stability wasn't tested in HSE06.", "The remaining notes are on the crystal's structure and ground state.", "The gap in r²SCAN+rVV10 is typically 20 to 30% too narrow, by our tests."], "caution": "Some of these results are doubtful; see the notes after them.", "structure": {"cell": {"a": 8.717, "b": 12.323, "c": 4.357}, "sites": [["Sr", "2a", 0, 0, 0], ["Sr", "4f", 0.25, 0.25, 0.5], ["Ca", "2b", 0.5, 0, 0], ["Se", "4h", 0.2585, 0, 0.5], ["Se", "4i", 0, 0.2544, 0]], "relaxed_in": "r²SCAN+rVV10", "starting_structure": "a calculated one from the Alexandria database"}, "values": {"electronic_permittivity": 4.73, "refractive_index": 2.17, "principal_refractive_indices": [2.174, 2.175, 2.175], "birefringence": 0.001, "reflectance_below_the_gap": 0.137, "electronic_polarisability_Å3_per_formula_unit": 31.0, "electronic_permittivity_tensor": [[4.73, 0, 0], [0, 4.73, 0], [0, 0, 4.73]], "born_charges_e": [{"site": "Sr1", "mean": 2.38, "tensor": [[2.42, 0, 0], [0, 2.38, 0], [0, 0, 2.33]]}, {"site": "Sr2", "mean": 2.33, "tensor": [[2.33, -0.07, 0], [-0.07, 2.32, 0], [0, 0, 2.33]]}, {"site": "Ca", "mean": 2.34, "tensor": [[2.29, 0, 0], [0, 2.35, 0], [0, 0, 2.38]]}, {"site": "Se1", "mean": -2.35, "tensor": [[-2.37, 0, 0], [0, -2.31, 0], [0, 0, -2.37]]}, {"site": "Se2", "mean": -2.34, "tensor": [[-2.32, 0, 0], [0, -2.38, 0], [0, 0, -2.32]]}]}, "ground_state": {"method": "r²SCAN+rVV10", "program": "dft", "energy_above_hull_meV_per_atom": 12, "magnetic_order": "none"}, "notes_on_the_results": {"notes": ["Those differ slightly, which adds to the error of any difference between the runs, and can by itself fail a check.", "The field's k-mesh was a little too coarse. So HSE06's response is corrected by two thirds of the change that r²SCAN shows from that mesh to a converged one, since HSE06's electronic permittivity changed by about that share in our tests. Uncorrected, the mean electronic permittivity is 4.64."]}, "run_times": {"this_property": ["HSE06 single point (8 atoms, 16 k-points): 9 s on 16 vCPUs (AMD EPYC).", "HSE06 DFPT permittivity and Born charges with their ground state (8 atoms, 16 k-points): 5.8 min on 16 vCPUs (AMD EPYC).", "r²SCAN DFPT permittivity and Born charges with their ground state (8 atoms, 16 k-points): 81 s on 4 vCPUs (AMD EPYC).", "r²SCAN DFPT permittivity and Born charges with their ground state (8 atoms, 54 k-points, further k-points of its own for the field's response): 12 s on 16 vCPUs (AMD EPYC).", "Together these used 1.7 vCPU-hours."]}}